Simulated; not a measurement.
{"formula": "HoWO4Cl", "space_group": "C2/m", "property": "elastic stiffness", "method": {"name": "r²SCAN, from the stresses under strains of about 1% with the atoms relaxed, at 0 K", "program": "our DFT code", "known_error": "In our tests of r²SCAN on semiconductors and insulators without moments, the bulk modulus was typically 6% from the measured one (167 crystals), and the shear modulus 4%, mostly too high (57)."}, "notes": ["The constants are the independent ones, in Voigt's notation, with x along a and y in the plane of a and b.", "With 4f held in the core, any softening from those electrons' order or their response to a strain is left out. In our tests on 19 such crystals of trivalent lanthanides, eight of them elements, the bulk modulus was typically 4% from the measured one.", "The values leave out spin–orbit coupling.", "The remaining notes are on the crystal's structure and ground state.", "Ho is calculated as trivalent, with its 4f electrons held in the core, so their moment and levels are left out. Its PAW file is pslibrary's, regenerated with an added f projector that was set by agreement with VASP.", "The gap in r²SCAN is usually too narrow, but the 4f levels that are left out, above all Pr's and Tb's, can really lie inside a wide gap, and make the real one narrower still.", "The ground state's values with spin–orbit coupling are our DFT code's without it, plus the changes that VASP finds in r²SCAN, since our DFT code can't add it with our PAW files that hold 4f electrons in the core."], "caution": "Some of these results are doubtful; see the notes after them.", "values": {"bulk_modulus_GPa": null, "shear_modulus_GPa": null, "young_modulus_GPa": null, "poisson_ratio": null, "elastically_stable": null, "elastic_constants_GPa": {"C11": 160, "C12": 45.1, "C13": 69.8, "C22": 169, "C23": 27.3, "C33": 125, "C44": 16.9, "C55": 37.1, "C66": 2.7, "C15": 10.0, "C25": -1.0, "C35": -4.7, "C46": 6.7}, "density_g_per_cm3": 6.21}, "structure": {"cell": {"a": 10.225, "b": 7.21, "c": 6.825, "beta": 107.63}, "sites": [["Ho", "4i", 0.2231, 0, 0.1132], ["W", "4i", 0.3631, 0, 0.7329], ["O", "4i", 0.297, 0, 0.4638], ["O", "4i", 0.4556, 0, 0.1937], ["O", "8j", 0.201, 0.3087, 0.1556], ["Cl", "4i", 0.0095, 0, 0.7648]], "relaxed_in": "r²SCAN", "starting_structure": "a calculated one from the Materials Project"}, "ground_state": {"method": "r²SCAN", "program": "our DFT code", "energy_above_hull_meV_per_atom": 0, "magnetic_order_without_4f_moments": "none"}, "notes_on_the_results": {"notes": ["Hill's mean would give a bulk modulus of 81.0 GPa and a shear modulus of 16.2 GPa. Those may be far off, and don't count as results, since a strain in the proportions ε₄ = −0.4, ε₆ = 1 costs too little to tell whether the crystal is mechanically stable."]}, "run_times": {"this_property": ["Our DFT code, r²SCAN relaxation in a fixed cell for the elastic constants, 9 runs (14 atoms, 84 k-points): from 10 s (3 steps) to 26 s (6 steps) on 16 vCPUs (AMD EPYC), summing to 3.0 min."]}}